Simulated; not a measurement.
{"formula": "Ba2NiRuGa6", "space_group": "R-3m", "property": "optical response and colour of a metal", "method": {"name": "r²SCAN", "program": "dft", "known_error": "In our tests on 21 metals, its reflectance near 633 nm missed the measured one by 4 percentage points in the median, but by 19 to 28 in copper, TiN and AuAl₂, and in an earlier test by 38 in VN."}, "notes": ["The spectrum is that of independent particles, without local fields or spin–orbit coupling. The free electrons' damping isn't calculated, but taken as 0.1 eV. The transitions between bands are smeared by 0.1 eV, and their lifetimes, which would smooth peaks and dips, are left out.", "A reflectance is a flat surface's at normal incidence, and the colour is that of its mirror reflection in daylight. They and ε are means over polarisations. The film is free-standing and has that mean ε, and the sunlight is AM1.5G. The sphere is far smaller than the wavelength, and a value for a range is a mean over photon energy. The dip is the lowest clear local minimum from 390 to 750 nm, and its place is only rough.", "The lowest plasmon is taken as the first energy at which ε₁ rises through zero with an ε₂ under 2, or under 5 if that zero is sharp. The strongest peak of energy loss can lie far higher. Over 8 eV ε₁ often grazes zero, so the plasmon can be many eV wide, and another zero could have counted. Its energy hasn't been tested against measurement."], "structure": {"cell": {"a": 6.606, "c": 17.031}, "sites": [["Ba", "6c", 0, 0, 0.2825], ["Ni", "3a", 0, 0, 0], ["Ru", "3b", 0, 0, 0.5], ["Ga", "18h", 0.1401, 0.8599, 0.1046]], "relaxed_in": "r²SCAN", "starting_structure": "a calculated one from the Alexandria database"}, "values": {"unscreened_plasma_energy_of_free_electrons_eV": 1.99, "least_unscreened_plasma_energy_over_polarisations_eV": 1.68, "polarisation_of_plasmon_and_onset": "across c", "lowest_plasmon_eV": 12.28, "interband_onset_eV": null, "reflectance_percent": {"450 nm": 54, "550 nm": 47, "633 nm": 49, "650 nm": 50}, "permittivity_at_633_nm": {"ε1": 4.7, "ε2": 17}, "dip_in_reflectance": {"wavelength_nm": 560, "reflectance_percent": 46}, "interband_ε2": {"0.5 eV": 57, "0.75 eV": 44, "1 eV": 36, "1.25 eV": 28, "1.5 eV": 22, "2 eV": 17, "3 eV": 18, "5 eV": 5.9}, "colour_CIELAB": {"L*": 75, "a*": 1, "b*": -6, "C*": 6}, "sunlight_absorbed_by_an_opaque_piece_percent": 46, "daylight_through_a_10_nm_film_percent": 24, "width_of_hyperbolic_range_eV": 0.0, "absorption_of_a_small_sphere_in_water_um2_per_um3": {"400 to 700 nm": 13, "700 to 1350 nm": 5.2}, "mean_interband_ε2_from_800_to_2500_nm": 37}, "ground_state": {"method": "r²SCAN", "program": "dft", "energy_above_hull_meV_per_atom": 48, "magnetic_order": "none"}, "notes_on_the_results": {"notes": ["The free electrons' plasma energy is 1.99 eV (2.1 across c and 1.7 along c). The plasmon is given for light polarised across c, where the crystal conducts best. That polarisation's ε₁ first rises through zero at 0.24 eV, but with an ε₂ of 64 that is too damped to count as a plasmon. The lowest zero that is sharp, or has little loss, is the plasmon at 12.28 eV.", "Up to 8 eV, the mean ε₂ of the transitions between bands has local peaks of 61 at 0.6 eV and 22 at 2.5 eV. For light polarised across c, the ε₂ of the transitions between bands is already over 1 at 0.3 eV, the lowest energy that is looked at, so no onset is given. A clear window, in which it stays under 1 just above the plasmon, is looked for only where the plasmon lies under 5 eV.", "At 633 nm, by axis, ε is 7.7 + 20i across c and −1.4 + 13i along c.", "The absorption of a small sphere of it in water has no strong, clear peak between 0.5 and 5 eV, but rises to 86 μm² per μm³ by 5 eV. The sphere's plasmon needs ε₁ near −3.5 and a small ε₂.", "From 1.17 eV to 2.01 eV, ε₁ is negative for one polarisation and positive for another, and that is the widest of several such stretches. But to count as hyperbolic it has to be larger in size than ε₂ in both, and no such range is 0.05 eV wide. Within that stretch it comes nearest at 1.63 eV, where ε is 8.5 + 19i across c and −9.7 + 22i along c."]}, "run_times": {"this_property": ["r²SCAN single point with independent-particle optics (10 atoms, 7×7×7 k-mesh, 149 bands, k·p interpolation between the k-points): 1.8 min on 4 vCPUs (AMD EPYC)."]}}